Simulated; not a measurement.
{"material": "amorphous SiO₂/largely crystalline HfO₂ with an oxide layer of 75% Al and 25% Ac", "family": "dipole layers between amorphous silica and largely crystalline hafnia", "design": {"dopant": "Ac", "codopant": "Al", "share": 75}, "added_cations_1e14_per_cm2": {"Ac": 1.81, "Al": 5.44}, "method": "Learned potentials made this structure. NEP89 quenched the two films, and PET-MAD relaxed them, and then, with every mass set to 25 u, melted the middle of the stack at 5000 K, held it at 3200 K for 4.5 ps, cooled it to 1400 K in 9 ps and then to 100 K, and relaxed it. r²SCAN at 500 eV (PAW, Γ point, dipole correction) then relaxed it for up to 12 steps, towards 0.12 eV/Å. Atoms tagged 0 stayed where the potentials put them, and those tagged 2 moved as one body. The undoped stacks' and crystalline oxides' values were calculated beforehand in the DFT code, with the same PAW files. A threshold shift is the vacuum step of a blank, which is the same stack with a layer of HfO₂, less this stack's.", "check_against_measurements": "This method missed its check: for six elements, differences between mean shifts were 0.32 V off, where 0.25 was allowed and predicting no change gives 0.44. That supports a large change's direction, and not its size. The other quantities are unchecked. No measured shift was compared for Ac. Measured with Al alone, in other stacks: +40 mV for each 10¹⁴/cm² (Suarez-Segovia et al., IEEE Electron Device Letters), and +0.12 V for 0.56 nm of its oxide (Zheng et al., IEEE Transactions on Electron Devices, 2022).", "limits": "There is no silicon channel, gate metal or fixed charge, and the layer was put at the interface by hand. The potentials have no explicit long-range electrostatics. PET-MAD's energies favour large dipoles more than r²SCAN's do, so it probably exaggerates differences between layers. The slab's free faces can set its gap. The melt's height is fixed by an assumed volume for each oxide, which the added thickness mostly repeats.", "note": "This is one small glass. Its step scatters from glass to glass by 0.6 to 1.2 V, depending on the layer, so only the mean of many is a prediction. A state's shares are as the DFT code divides it among the atoms, and another division would give other shares.", "zero_of_the_shifts": "The blank only adds HfO₂ to HfO₂, which should shift nothing, yet its vacuum step lies 0.26 ± 0.05 V from that of the stack with no layer, for an unknown cause. So the zero of these shifts is unsure by about that much, and those from the blank were mostly more negative than the measured ones. This layer's mean shift is negative from the blank and positive from the stack with no layer, so the calculation doesn't show which way it moves a threshold.", "threshold_shift_of_all_cells_V": {"mean": -0.082, "standard_error": 0.082, "cells": 128, "mean_from_the_stack_with_no_layer": 0.183}, "r2SCAN": {"vacuum_step_hafnia_less_silica_eV": -1.412, "slab_gap_eV": 4.006, "highest_filled_state_shares": {"O": 0.95, "Si": 0.0, "Hf": 0.02, "Al": 0.02, "Ac": 0.0}, "lowest_empty_state_shares": {"O": 0.39, "Si": 0.0, "Hf": 0.61, "Al": 0.0, "Ac": 0.0}, "threshold_shift_V": -0.138, "largest_force_left_eV_per_angstrom": 0.176, "dopants": {"Ac": {"effective_coordination_number": 6.1, "oxygen_bond_angstrom": 2.567, "share_of_its_oxygens_on_Si": 0.85, "share_of_its_oxygens_on_Hf": 0.23}, "Al": {"effective_coordination_number": 4.14, "oxygen_bond_angstrom": 1.795, "share_of_its_oxygens_on_Si": 0.43, "share_of_its_oxygens_on_Hf": 0.57}}, "Si_O_Si_bridges": 41, "oxygens_on_one_Si": 14, "O_O_bonds": 0}, "structure_from_the_learned_potentials": {"cell_angstrom": [10.5, 10.5, 29.0], "elements": "O O Si O O O O O O O Si O O O Si Si O O Si Si O O Si Si O O Si O Si Si O Si Si Si Si Si O Si Si O Si O Si O O O O O Si O O O O O O Si O O O O O O O Si O O Si O O O O O Hf O O Hf O O O O O Hf Hf Hf O Hf O O O O Hf O O O Hf O O Hf Hf O O O O O O O Hf O O O Hf Hf Hf O O O O O O O O Hf O O O Hf Hf Hf O Hf O Hf O O Hf O O O O Hf Hf Hf O O O Al O Ac O O O O Al O Al Al O O O O O Al Al Ac", "tags": "01011101001011010000100101111100011100000000010100001111011111011111100021121221221111222221221111221121121221112112212122112112122221121122122111111111111111111111", "positions_angstrom": [[8.918, 8.432, 8.473], [3.297, 0.37, 12.313], [9.775, 1.052, 7.239], [0.466, 9.62, 9.759], [9.737, 7.854, 11.047], [5.729, 0.42, 11.117], [4.837, 8.443, 8.071], [1.565, 3.978, 12.602], [6.283, 1.078, 8.686], [0.777, 1.049, 6.652], [5.587, 7.777, 13.055], [5.702, 6.305, 5.642], [1.594, 8.828, 12.023], [4.912, 6.575, 10.05], [7.134, 6.383, 6.514], [7.806, 9.281, 14.46], [3.78, 4.45, 5.387], [2.109, 9.531, 5.527], [1.842, 8.138, 6.368], [5.511, 2.351, 8.041], [8.048, 0.089, 13.585], [2.535, 3.349, 7.341], [4.111, 5.93, 6.038], [7.901, 3.788, 10.483], [6.579, 3.515, 7.818], [8.24, 2.928, 16.613], [0.679, 0.768, 9.901], [3.877, 4.903, 11.744], [0.721, 0.705, 15.25], [9.43, 9.028, 9.894], [4.159, 5.885, 7.662], [8.142, 3.76, 7.54], [2.794, 3.078, 8.91], [1.489, 3.351, 14.11], [2.277, 4.848, 11.404], [0.687, 7.55, 11.869], [8.94, 2.442, 6.94], [2.239, 0.499, 6.225], [9.228, 8.556, 6.882], [8.087, 7.658, 6.113], [5.133, 6.892, 8.505], [8.111, 5.044, 6.515], [3.501, 2.99, 6.076], [4.367, 2.756, 9.11], [4.866, 2.257, 6.566], [0.497, 0.96, 11.51], [2.849, 6.98, 5.719], [6.397, 4.447, 10.619], [3.508, 9.333, 8.4], [3.264, 0.193, 7.506], [6.653, 6.576, 8.057], [2.259, 8.384, 7.937], [8.139, 10.042, 10.284], [1.5, 6.264, 11.279], [1.071, 1.721, 13.924], [4.331, 10.095, 11.367], [0.204, 7.961, 6.425], [2.23, 4.207, 9.911], [7.7, 2.133, 10.705], [5.965, 6.289, 12.414], [4.85, 8.674, 11.965], [5.235, 2.674, 19.288], [8.663, 4.085, 9.051], [6.992, 0.727, 10.154], [3.6, 9.77, 9.937], [8.778, 4.238, 11.75], [5.278, 5.476, 11.177], [1.899, 1.723, 9.376], [3.675, 0.48, 18.197], [9.102, 10.183, 6.63], [2.8, 1.732, 5.294], [9.939, 0.973, 8.859], [10.366, 8.077, 23.279], [6.893, 4.904, 18.138], [8.558, 2.576, 19.407], [6.865, 2.83, 23.282], [1.599, 2.767, 19.853], [1.618, 4.123, 23.654], [3.365, 1.354, 21.892], [8.632, 10.098, 20.009], [10.364, 9.329, 21.696], [3.366, 2.828, 23.28], [6.679, 4.302, 16.093], [0.031, 9.28, 19.578], [1.712, 0.043, 20.024], [8.468, 6.318, 17.969], [8.616, 1.684, 23.706], [3.365, 6.605, 21.894], [6.867, 6.604, 21.894], [8.614, 9.373, 23.654], [8.616, 5.492, 22.181], [9.96, 7.605, 18.583], [10.366, 6.607, 21.89], [1.614, 1.682, 23.704], [1.776, 1.407, 18.293], [0.03, 2.697, 17.722], [6.708, 9.426, 15.618], [10.387, 3.87, 19.561], [3.366, 8.078, 23.281], [5.115, 1.682, 23.705], [4.563, 8.209, 17.325], [1.864, 8.227, 19.121], [10.365, 1.356, 21.893], [9.69, 0.941, 15.699], [5.352, 2.471, 16.537], [5.116, 6.932, 23.706], [5.227, 6.521, 18.234], [6.865, 9.328, 21.697], [10.365, 4.079, 21.699], [6.626, 6.68, 16.468], [6.759, 9.388, 19.589], [8.794, 1.319, 17.721], [6.867, 8.077, 23.281], [1.466, 5.292, 19.996], [2.938, 3.129, 17.785], [5.111, 4.123, 23.654], [8.612, 4.124, 23.656], [10.4, 5.127, 17.844], [6.866, 1.355, 21.894], [1.833, 0.928, 16.331], [8.618, 6.932, 23.706], [5.115, 0.242, 22.181], [8.682, 5.221, 19.943], [6.86, 0.504, 18.122], [3.365, 4.078, 21.696], [3.244, 4.167, 19.53], [6.859, 3.707, 19.716], [1.614, 0.243, 22.178], [4.987, 7.978, 19.786], [5.115, 5.493, 22.181], [5.115, 9.372, 23.654], [8.614, 0.243, 22.181], [6.865, 4.077, 21.698], [3.229, 5.844, 18.293], [3.566, 9.336, 19.479], [1.614, 9.373, 23.652], [10.448, 0.172, 18.174], [7.207, 7.632, 18.758], [3.366, 9.327, 21.696], [10.366, 2.828, 23.282], [1.363, 6.668, 17.982], [1.615, 5.493, 22.181], [1.614, 6.932, 23.706], [5.109, 5.17, 20.022], [0.224, 7.096, 13.388], [1.605, 10.484, 12.597], [7.167, 8.174, 13.348], [8.472, 5.963, 13.554], [4.815, 7.686, 14.429], [5.174, 0.026, 20.133], [8.689, 5.358, 16.087], [7.25, 3.976, 14.207], [0.342, 8.177, 14.827], [4.797, 4.959, 16.436], [3.865, 3.479, 16.325], [9.819, 3.946, 16.489], [2.804, 3.515, 14.953], [0.941, 9.838, 14.329], [1.08, 7.402, 16.193], [9.1, 8.43, 14.988], [0.093, 3.861, 14.85], [5.241, 1.402, 18.011], [5.616, 8.095, 15.927], [8.793, 2.17, 13.357]]}, "structure_after_r2SCAN": {"cell_angstrom": [10.5, 10.5, 29.0], "elements": "O O Si O O O O O O O Si O O O Si Si O O Si Si O O Si Si O O Si O Si Si O Si Si Si Si Si O Si Si O Si O Si O O O O O Si O O O O O O Si O O O O O O O Si O O Si O O O O O Hf O O Hf O O O O O Hf Hf Hf O Hf O O O O Hf O O O Hf O O Hf Hf O O O O O O O Hf O O O Hf Hf Hf O O O O O O O O Hf O O O Hf Hf Hf O Hf O Hf O O Hf O O O O Hf Hf Hf O O O Al O Ac O O O O Al O Al Al O O O O O Al Al Ac", "tags": "01011101001011010000100101111100011100000000010100001111011111011111100021121221221111222221221111221121121221112112212122112112122221121122122111111111111111111111", "positions_angstrom": [[8.918, 8.432, 8.473], [3.358, 0.488, 12.264], [9.775, 1.052, 7.239], [0.499, 9.635, 9.698], [9.801, 7.905, 11.03], [5.774, 0.432, 11.114], [4.837, 8.443, 8.071], [1.582, 4.087, 12.436], [6.283, 1.078, 8.686], [0.777, 1.049, 6.652], [5.645, 7.927, 13.108], [5.702, 6.305, 5.642], [1.679, 8.958, 11.933], [4.969, 6.634, 10.065], [7.134, 6.383, 6.514], [8.057, 9.417, 14.287], [3.78, 4.45, 5.387], [2.109, 9.531, 5.527], [1.842, 8.138, 6.368], [5.511, 2.351, 8.041], [8.544, 0.041, 13.285], [2.535, 3.349, 7.341], [4.111, 5.93, 6.038], [7.928, 3.82, 10.483], [6.579, 3.515, 7.818], [8.531, 3.177, 16.534], [0.697, 0.78, 9.87], [3.912, 4.955, 11.694], [0.919, 0.881, 15.14], [9.454, 9.063, 9.872], [4.159, 5.885, 7.662], [8.142, 3.76, 7.54], [2.794, 3.078, 8.91], [1.63, 3.487, 13.946], [2.335, 4.958, 11.289], [0.807, 7.661, 11.779], [8.94, 2.442, 6.94], [2.239, 0.499, 6.225], [9.228, 8.556, 6.882], [8.087, 7.658, 6.113], [5.133, 6.892, 8.505], [8.111, 5.044, 6.515], [3.501, 2.99, 6.076], [4.367, 2.756, 9.11], [4.866, 2.257, 6.566], [0.517, 1.0, 11.462], [2.849, 6.98, 5.719], [6.464, 4.546, 10.699], [3.508, 9.333, 8.4], [3.264, 0.193, 7.506], [6.653, 6.576, 8.057], [2.259, 8.384, 7.937], [8.166, 10.071, 10.245], [1.617, 6.401, 11.133], [1.197, 1.861, 13.78], [4.361, 10.143, 11.349], [0.204, 7.961, 6.425], [2.254, 4.278, 9.824], [7.696, 2.174, 10.684], [5.931, 6.402, 12.5], [4.854, 8.731, 11.98], [5.561, 3.124, 19.046], [8.663, 4.085, 9.051], [7.018, 0.753, 10.145], [3.626, 9.798, 9.925], [8.915, 4.273, 11.654], [5.325, 5.572, 11.231], [1.91, 1.739, 9.358], [3.982, 0.916, 17.978], [9.102, 10.183, 6.63], [2.8, 1.732, 5.294], [9.939, 0.973, 8.859], [10.736, 8.486, 23.024], [7.157, 5.296, 17.881], [8.922, 2.95, 19.275], [7.235, 3.238, 23.026], [1.976, 3.167, 19.621], [1.988, 4.532, 23.398], [3.736, 1.763, 21.636], [9.006, 10.542, 19.724], [10.734, 9.738, 21.44], [3.736, 3.237, 23.024], [6.905, 4.395, 15.892], [0.415, 9.604, 19.342], [2.089, 0.406, 19.782], [8.746, 6.722, 17.676], [8.986, 2.093, 23.45], [3.736, 7.014, 21.638], [7.237, 7.013, 21.638], [8.984, 9.782, 23.398], [8.986, 5.901, 21.925], [10.312, 7.952, 18.344], [10.737, 7.016, 21.634], [1.985, 2.091, 23.448], [2.1, 1.783, 18.063], [0.345, 3.03, 17.538], [6.973, 9.864, 15.387], [10.731, 4.241, 19.321], [3.736, 8.487, 23.025], [5.485, 2.091, 23.45], [4.886, 8.85, 17.388], [2.228, 8.579, 18.875], [10.735, 1.764, 21.637], [9.901, 1.124, 15.622], [5.619, 2.704, 16.344], [5.486, 7.341, 23.45], [5.634, 7.036, 18.246], [7.235, 9.737, 21.441], [10.735, 4.488, 21.444], [6.847, 7.308, 16.531], [7.123, 9.787, 19.377], [9.139, 1.596, 17.624], [7.237, 8.486, 23.025], [1.822, 5.688, 19.695], [3.247, 3.537, 17.497], [5.482, 4.532, 23.398], [8.982, 4.533, 23.4], [10.652, 5.471, 17.589], [7.236, 1.764, 21.638], [2.096, 1.195, 16.129], [8.988, 7.341, 23.45], [5.486, 0.651, 21.925], [9.004, 5.586, 19.694], [7.188, 0.871, 17.915], [3.735, 4.487, 21.44], [3.648, 4.525, 19.24], [7.252, 4.118, 19.469], [1.984, 0.651, 21.923], [5.368, 8.391, 19.747], [5.485, 5.901, 21.926], [5.485, 9.781, 23.398], [8.984, 0.652, 21.925], [7.235, 4.486, 21.442], [3.687, 6.226, 18.036], [3.925, 9.724, 19.19], [1.984, 9.782, 23.396], [10.842, 0.496, 17.975], [7.624, 7.973, 18.778], [3.736, 9.736, 21.441], [10.736, 3.237, 23.026], [1.712, 6.969, 17.804], [1.985, 5.902, 21.926], [1.984, 7.341, 23.45], [5.495, 5.582, 19.822], [0.404, 7.196, 13.303], [1.675, 10.602, 12.539], [7.253, 8.29, 13.302], [8.617, 6.116, 13.328], [4.944, 8.059, 14.518], [5.524, 0.459, 19.853], [8.844, 5.628, 15.857], [7.485, 4.083, 14.047], [0.513, 8.313, 14.695], [5.121, 5.144, 15.798], [4.142, 3.729, 15.977], [10.032, 4.249, 16.31], [3.006, 3.635, 14.678], [1.097, 9.987, 14.26], [1.397, 7.618, 16.009], [9.265, 8.502, 14.934], [0.287, 4.041, 14.711], [5.568, 1.748, 17.876], [5.84, 8.64, 15.898], [8.994, 2.262, 13.252]]}, "run_times": ["melt and quench of 2 cells with the learned potential PET-MAD, 64 runs (164 atoms): 2,962 to 7,570 s each on 4 vCPUs (AMD EPYC).", "r²SCAN relaxation, 128 runs (164 atoms): 256 to 1,338 s each on 16 vCPUs (AMD EPYC, Intel Xeon).", "HSE06 single point, 4 runs (164 atoms): 573 to 1,251 s each on 16 vCPUs (AMD EPYC, Intel Xeon)."]}